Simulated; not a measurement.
{"formula": "Rb3N2F9", "space_group": "P321", "property": "relaxed structure and formation energy", "method": {"name": "r²SCAN+rVV10", "program": "dft"}, "notes": ["The hull is built from a list of measured and predicted phases of these elements, in the same method. Most of those were relaxed by a learned potential and then loosely by DFT, which in a few left the potential's cell as it was.", "A label such as Rb1 counts that element's sites, in the structure's order.", "The formation energy is relative to bcc Rb, N₂ molecules and F₂ molecules.", "Our list of phases has no other structure of this formula, so none was compared.", "The gap of a halide in r²SCAN+rVV10 is typically 25 to 35% too narrow, by our tests."], "values": {"formation_energy_eV_per_atom": -1.468, "energy_above_hull_meV_per_atom": 109, "cohesive_energy_eV_per_atom": 2.9, "band_gap_eV": 4.58, "gap_is_direct": false, "least_direct_gap_eV": 4.6, "density_g_per_cm3": 2.64, "volume_Å3_per_atom": 20.48, "magnetic_order": "none", "dimensions_of_bonding": 3, "is_polar": false, "nearest_neighbours_Å": {"N–F": 1.4, "Rb–F": 2.59}, "neighbours": {"Rb1": "3 F at 2.59 Å [RbF₃ trigonal plane]", "Rb2": "9 F (3 at 2.60, 3 at 3.27 and 3 at 3.30 Å) and 1 N at 3.01 Å [1 more N at 3.67 Å]", "N": "3 F at 1.40 Å and 1 Rb at 3.01 Å", "F1": "3 Rb (1 at 2.59 and 2 at 2.60 Å)", "F2": "1 N at 1.40 Å and 2 Rb at 3.27 and 3.30 Å"}, "lowest_mixture_of_other_formulas": [{"formula": "NF3", "space_group": "Pnma", "share_of_atoms": 0.571, "formation_energy_eV_per_atom": -0.573, "structure_is_from": "Alexandria"}, {"formula": "RbF", "space_group": "Fm-3m", "share_of_atoms": 0.429, "formation_energy_eV_per_atom": -2.916, "structure_is_from": "the Materials Project"}], "energy_above_that_mixture_meV_per_atom": 109}, "structure": {"cell": {"a": 7.041, "c": 6.678}, "sites": [["Rb", "1a", 0, 0, 0], ["Rb", "2d", "1/3", "2/3", 0.1987], ["N", "2d", "1/3", "2/3", 0.7484], ["F", "3e", 0.3683, 0, 0], ["F", "6g", 0.1693, 0.688, 0.6517]], "relaxed_in": "r²SCAN+rVV10", "before_relaxation": {"source": "a calculated one, made by putting other elements into a structure from the Materials Project or the Crystallography Open Database and relaxing it with the learned potential PET-OMat", "space_group": "P321", "cell": {"a": 7.345, "c": 7.748}, "sites": [["Rb", "1a", 0, 0, 0], ["Rb", "2d", "1/3", "2/3", 0.1473], ["N", "2d", "1/3", "2/3", 0.737], ["F", "3e", 0.3559, 0, 0], ["F", "6g", 0.1592, 0.6628, 0.6534]]}}, "notes_on_the_results": {"notes": ["DFT reaches this structure both by itself and after a learned potential has taken the relaxation's first steps. No distortion of lower symmetry was looked for, except any that an order of spins or orbitals brings, so the crystal may be unstable against one.", "The crystal's strongest bonds, judged by their lengths, formed layers before its relaxation, and now form a three-dimensional network. A bond that joins them, Rb–F, has shortened from 4.12 to 3.27 Å.", "No moments survive from a start with parallel spins.", "The band gap is indirect, from K to Γ. The least direct gap lies at Γ."], "on_the_method": {"known_error": "On compounds with a large volume per atom in our tests, it missed measured formation enthalpies by 0.06 eV per atom and volumes by 1.7% on average. Its competing phases and elements may have used any of our builds. Put on one zero, their energies agreed within 0.13 meV per atom in nine of ten, but about one magnetic run in fifty ended in another state."}}, "run_times": {"relaxation_and_ground_state": ["The learned potential PET-MAD, first guess at the structure, which DFT may not use (14 atoms): 20 s on 4 vCPUs (AMD EPYC).", "r²SCAN+rVV10 single point, 2 runs (14 atoms, spin-polarised): 17 s (3×3×3 k-mesh) and 29 s (48 k-points) on 4 vCPUs.", "r²SCAN+rVV10 relaxation, 2 runs (14 atoms): 7 s (144 k-points, 2 steps) and 25 s (48 k-points, 10 steps) on 16 vCPUs.", "r²SCAN+rVV10 relaxation, 2 runs (14 atoms): 23 s (3×3×3 k-mesh, 7 steps) and 24 s (18 k-points, 8 steps) on 4 vCPUs.", "r²SCAN+rVV10 single point with band energies (14 atoms, 48 k-points, bands at 40 k-points): 7 s on 16 vCPUs (AMD EPYC).", "r²SCAN+rVV10 single point with band energies (14 atoms, 48 k-points, bands at 16 k-points): 16 s on 4 vCPUs (AMD EPYC).", "Together these used 19 vCPU-minutes."]}}